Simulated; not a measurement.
{"formula": "LaN", "space_group": "Fm-3m", "property": "relaxed structure and ground state", "method": {"name": "r²SCAN+D3", "program": "dft", "in_general": "The crystal is relaxed with density functional theory in a plane-wave PAW code, using r²SCAN+D3, with spin. That is r²SCAN, a meta-GGA functional, with the D3(BJ) correction for dispersion forces. DFT starts from a learned potential's guess (PET-MAD or PET-OMat) where that lies near the starting structure, and from the starting structure too where the guess goes far. A few collinear magnetic orders are tried wherever a moment survives, and the relaxation keeps the starting symmetry unless such an order lowers it. All this is at 0 K, for perfectly ordered crystals, without zero-point energy, spin–orbit coupling or a Hubbard U. D3 adds an attraction between pairs of atoms, whose strength goes by their elements and their numbers of neighbours. It is used with Becke–Johnson damping and without its three-body term. D4 has one, but its pair terms differ too, since they depend on charges and have other fitted numbers. In the binding between layers, chains or molecules, that difference outweighed the triples in about half of 38 crystals that we compared. For some elements the pairs' strength can change abruptly with the number of neighbours, which put steps of up to 75 meV per atom in the energies of their measured crystals as we scaled the cells. Such steps turned up with Cr, Mn, Fe, Co, Ni, Ge, Mo, Tc, Ru, Pd, In, Sn, W, Re, Tl and Pb, though seldom with some of them."}, "values": {"volume_Å3_per_atom": 18.47, "density_g_per_cm3": 6.87, "formation_energy_eV_per_atom": -1.576, "band_gap_eV": 0.15, "least_direct_gap_eV": 0.15, "magnetic_order": "none"}, "structure": {"cell": {"a": 5.287}, "sites": [["La", "4a", 0, 0, 0], ["N", "4b", 0.5, 0.5, 0.5]], "relaxed_in": "r²SCAN+D3", "starting_structure": "a measured one from the Crystallography Open Database", "before_relaxation": {"space_group": "Fm-3m", "cell": {"a": 5.29}, "sites": [["La", "4a", 0, 0, 0], ["N", "4b", 0.5, 0.5, 0.5]]}}, "measured": ["Measured at an unlisted temperature: a = 5.290 Å (Monatshefte für Chemie 111, 1185, 1980; COD 1537959). The relaxed volume is 0.2% smaller."], "notes_on_the_results": {"notes": ["Relaxed LaN: space group Fm-3m, 2 atoms in the primitive cell, 18.47 Å³ per atom, 6.87 g/cm³", "Neighbours: La has 6 N at 2.64 Å and 12 La at 3.74 Å [LaN₆ octahedron]. N has 6 La at 2.64 Å.", "Formation energy: −1.576 eV per atom, from double hcp La (space group P6_3/mmc) and N₂ molecules.", "Magnetism: no moments survive from a start with parallel spins.", "Band gap (r²SCAN+D3): 0.15 eV, direct, at X."]}, "run_times": {"this_calculation": ["r²SCAN+D3 single point, 5 runs (2 atoms): from 1 s (14×14×14 k-mesh) to 2 s (6×6×6 k-mesh, spin-polarised) on 4 vCPUs (AMD EPYC), summing to 6 s.", "r²SCAN+D3 relaxation (2 atoms, 14×14×14 k-mesh, 5 steps): 5 s on 4 vCPUs (AMD EPYC).", "r²SCAN+D3 single point with band energies, 2 runs (2 atoms, 9×9×9 k-mesh): 1 s (bands at 108 k-points) and 1 s (bands at 3 k-points) on 4 vCPUs (AMD EPYC).", "s-dftd3, D3 dispersion energies at several volumes (2 atoms): 1 s on 4 vCPUs (Intel Xeon).", "Together these used 56 vCPU-seconds."]}}